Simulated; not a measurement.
{"formula": "HfZrO4", "space_group": "I4_1md", "property": "large polarons", "method": {"name": "r²SCAN, by Fröhlich's model and Feynman's solution of it, from the band masses, the Born charges and the vibrations at Γ", "program": "dft", "known_error": "In our tests on six simple semiconductors and halides, the electrons' coupling lay within 20% of the value that follows from measurements in five (listed by Devreese, arXiv:cond-mat/0004497) and was half of it in CuCl (whose measured phonon we took from memory), and holes, edges of d or f bands and compounds of Pb, Bi or Po weren't tested."}, "notes": ["Spin–orbit coupling is left out. Where an edge is made of the levels of Hf, other than s levels, it can change that carrier's mass severalfold, and the other values change with the mass.", "Masses are in electron masses, at the polar phonons' energy from each band edge, and α is the Fröhlich coupling. The model leaves out short-range forces, which can trap a carrier whatever its α.", "Here k is in the reciprocal vectors of the cell that is given.", "The remaining notes are on the crystal's structure and ground state.", "The gap in r²SCAN is typically 20 to 30% too narrow, by our tests."], "structure": {"cell": {"a": 7.178, "c": 10.43}, "sites": [["Hf", "8b", 0, 0.2502, 0], ["Zr", "8b", 0, 0.2498, 0.499], ["O", "4a", 0, 0, 0.0969], ["O", "4a", 0, 0, 0.3484], ["O", "4a", 0, 0, 0.5986], ["O", "4a", 0, 0, 0.8471], ["O", "16c", 0.2482, 0.2511, 0.1512]], "relaxed_in": "r²SCAN", "starting_structure": "a calculated one from the Materials Project"}, "values": {"electron_frohlich_coupling": 2.89, "electron_polaron_binding_meV": 189, "electron_polaron_mass_m_e": 1.9, "hole_frohlich_coupling": null, "hole_polaron_binding_meV": null, "hole_polaron_mass_m_e": null, "mean_longitudinal_polar_phonon_meV": 63}, "ground_state": {"method": "r²SCAN", "program": "dft", "energy_above_hull_meV_per_atom": 37, "magnetic_order": "none"}, "notes_on_the_results": {"notes": ["ε∞ is 4.91 and ε₀ is 74.2, and 1/ε∞ − 1/ε₀, as a mean over directions, is 0.188. The longitudinal polar modes that screen most lie between 24 and 91 meV. One mean stands for them only roughly.", "Electrons, at Γ: the conductivity mass is 1.0, and α uses ⟨√m⟩² = 1.0. Summed over the polar modes, α is 2.89, and with a mean phonon of 63 meV the length √(ħ/2mω) is 7.7 Å. The polaron is bound by 189 meV, and its mass is 1.9.", "Holes, at the zone-boundary point k = (0, 0, 1): the conductivity mass is 2.1, and α uses ⟨√m⟩² = 2.0, over 4 bands. Summed over the polar modes, α is 3.99, and with a mean phonon of 63 meV the length √(ħ/2mω) is 5.6 Å. The polaron is bound by 266 meV, and its mass is 5.9. With the band's anisotropy, the coupling adds to the polaron's mass, to first order, as α = 4.48 would in a round band. The bands' mixing, which is left out, would make the polaron heavier. By direction and band, the masses run from about 0.73 to 19 or more, so one mass stands for them only roughly. So heavy a carrier, with so short a length, may really be a small polaron, which this model doesn't describe. The conductivity mass and the polaron's mass are unsure, since they depend on how the band is interpolated and averaged between the calculated directions. The band is no ellipsoid, and by a rough estimate its warping could change the polaron's mass by over a fifth. None of these numbers for the holes counts as a value, since in some directions their band turns back short of the energy at which its mass is fitted, so that the fitted masses jump from one direction to the next, and since in r²SCAN another valley at a point near k = (0.45, 0.45, 0), or a flat stretch of the band, lies within 0.05 eV of their edge, and the model leaves that out.", "Each band within 0.12 eV of an edge is calculated out to 0.4 Å⁻¹ from it, and interpolated smoothly between the calculated directions. The conductivity mass is from the carriers' mean squared speed in those bands, by Boltzmann's weights. Their kT is set to two fifths of the phonons' energy, so that a parabolic band's current would be carried at that energy.", "For the coupling and the range of masses, a band is taken as a parabola in each direction, which understates α and the polaron's mass where it flattens further out. Where it doesn't reach the phonons' energy, the parabola is fitted where it comes nearest to that, and is rough. In the coupling, a split-off band counts by its Boltzmann factor at 300 K, or is left out if it's over 0.04 eV away and flat in some direction. A polaron's mass is the conductivity mass times the factor that Feynman's whole solution gives for the ellipsoid that best fits its band.", "The remaining notes are on the crystal's structure and ground state.", "The crystal's relaxation began in space group Cm with 24 atoms in the primitive cell, and ended within 0.03 Å of the higher symmetry of space group I4_1md."]}, "run_times": {"this_property": ["r²SCAN DFPT Γ-point phonons, permittivity and Born charges with their ground state (24 atoms, 48 k-points, 96-point k-mesh for the field's response in a reduced basis): 49 min on 16 vCPUs (AMD EPYC).", "r²SCAN single point with band energies, 4 runs (24 atoms, 48 k-points): from 11 s (bands at 17 k-points) to 27 s (bands at 98 k-points) on 16 vCPUs (AMD EPYC), summing to 79 s.", "r²SCAN single point with band energies (24 atoms, 48 k-points, bands at 1 k-point): 21 s on 4 vCPUs (AMD EPYC).", "Together these used 13 vCPU-hours."]}}